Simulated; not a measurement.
{"material": "amorphous SiO₂/largely crystalline HfO₂ with an oxide layer of 75% Gd and 25% Ra", "family": "dipole layers between amorphous silica and largely crystalline hafnia", "design": {"dopant": "Gd", "codopant": "Ra", "share": 25}, "added_cations_1e14_per_cm2": {"Gd": 5.44, "Ra": 1.81}, "method": "Learned potentials made this structure. NEP89 quenched the two films, and PET-MAD relaxed them, and then, with every mass set to 25 u, melted the middle of the stack at 5000 K, held it at 3200 K for 4.5 ps, cooled it to 1400 K in 9 ps and then to 100 K, and relaxed it. r²SCAN in VASP at 420 eV (PAW, Γ point, dipole correction) then relaxed it for up to 12 steps, towards 0.12 eV/Å. Atoms tagged 0 stayed where the potentials put them, and those tagged 2 moved as one body. A threshold shift is the vacuum step of a blank, which is the same stack with a layer of HfO₂, less this stack's. The learned potential is poor for open 4f shells, so it melted Y in place of Gd, and only the DFT relaxation tells the two apart. There Gd is trivalent, with its 4f electrons held in the core, so their levels are left out of the gap. Our DFT code has no PAW file of Eu, Gd or Yb with 4f in the core, so VASP calculated these cells. The undoped ones are our DFT code's.", "check_against_measurements": "This method missed its check: for six elements, differences between mean shifts were 0.32 V off, where 0.25 was allowed and predicting no change gives 0.44. That supports a large change's direction, and not its size. The other quantities are unchecked. Measured with Gd alone, in other stacks: about −0.35 V from a cap of unknown dose, though +0.11 V without the gate's silicon overlayer (Caraveo-Frescas et al., Applied Physics Letters, 2012). No measured shift was compared for Ra.", "limits": "There is no silicon channel, gate metal or fixed charge, and the layer was put at the interface by hand. The potentials have no explicit long-range electrostatics. PET-MAD's energies favour large dipoles more than r²SCAN's do, so it probably exaggerates differences between layers. The slab's free faces can set its gap. The melt's height is fixed by an assumed volume for each oxide, which the added thickness mostly repeats.", "note": "This is one small glass. Its step scatters from glass to glass by 0.6 to 1.2 V, depending on the layer, so only the mean of many is a prediction. A state's shares are of its weight inside VASP's PAW spheres, and another division would give other shares.", "zero_of_the_shifts": "The blank only adds HfO₂ to HfO₂, which should shift nothing, yet its vacuum step lies 0.26 ± 0.05 V from that of the stack with no layer, for an unknown cause. So the zero of these shifts is unsure by about that much, and those from the blank were mostly more negative than the measured ones.", "threshold_shift_of_all_cells_V": {"mean": -0.665, "standard_error": 0.073, "cells": 128, "mean_from_the_stack_with_no_layer": -0.4}, "r2SCAN": {"vacuum_step_hafnia_less_silica_eV": -0.802, "slab_gap_eV": 4.309, "highest_filled_state_shares": {"Si": 0.0, "O": 0.91, "Hf": 0.01, "Ra": 0.02, "Gd": 0.06}, "lowest_empty_state_shares": {"Si": 0.0, "O": 0.17, "Hf": 0.74, "Ra": 0.01, "Gd": 0.08}, "threshold_shift_V": -1.219, "largest_force_left_eV_per_angstrom": 0.263, "dopants": {"Gd": {"effective_coordination_number": 4.86, "oxygen_bond_angstrom": 2.271, "share_of_its_oxygens_on_Si": 0.26, "share_of_its_oxygens_on_Hf": 0.74}, "Ra": {"effective_coordination_number": 6.33, "oxygen_bond_angstrom": 2.754, "share_of_its_oxygens_on_Si": 0.31, "share_of_its_oxygens_on_Hf": 0.69}}, "Si_O_Si_bridges": 44, "oxygens_on_one_Si": 8, "O_O_bonds": 0}, "structure_from_the_learned_potentials": {"cell_angstrom": [10.5, 10.5, 29.0], "elements": "Si O O Si O O Si O O O O O O O O O O O Si Si O Si O O O O Si Si O O Si O O Si Si O Si O Si Si O O O O Si Si O O O O O O O Si Si O O O Si Si Si O O Si O O O Si O O O Si O Hf Hf O Hf O O O Hf O O Hf O O O O O O Hf Hf Hf O O O O Hf O Hf Hf O O Hf Hf O O Hf O Hf Hf O Hf O Hf O Hf O O O O O Hf O O Hf O O O Hf O O O O O O O O O O O Hf O Hf Ra Gd O Ra O O O O O O Gd Gd O O O Gd Gd O Gd", "tags": "1101100101110010011011110110010001000101000001111001001000110110100010101112221221122122211212112222111212211222211211112211221211212112212211121111111111111111111", "positions_angstrom": [[5.372, 9.578, 10.712], [3.73, 6.855, 9.39], [6.627, 9.704, 5.18], [9.953, 1.108, 10.862], [0.488, 6.773, 12.242], [6.718, 4.893, 7.374], [4.509, 2.993, 8.088], [5.871, 2.944, 8.956], [7.6, 8.615, 7.472], [1.839, 3.532, 13.084], [5.314, 5.598, 11.222], [9.098, 8.338, 9.616], [5.556, 5.339, 5.037], [1.045, 4.351, 5.698], [2.852, 1.248, 13.043], [8.348, 3.036, 8.038], [1.243, 9.675, 5.311], [7.556, 4.567, 10.007], [1.306, 6.414, 10.872], [0.204, 8.68, 6.088], [4.861, 8.179, 11.412], [7.279, 0.709, 12.423], [7.029, 2.16, 13.122], [1.096, 7.748, 9.937], [4.457, 6.346, 7.157], [5.789, 0.154, 11.857], [4.191, 6.772, 10.929], [7.862, 9.688, 6.257], [9.864, 2.401, 6.001], [0.882, 4.985, 10.154], [4.021, 10.445, 8.197], [7.293, 3.114, 5.589], [2.915, 6.08, 5.064], [0.896, 3.368, 9.669], [3.371, 5.82, 8.22], [4.822, 3.277, 6.508], [7.117, 3.914, 8.618], [0.123, 10.395, 9.959], [1.555, 5.878, 5.954], [6.958, 5.802, 10.868], [3.652, 4.265, 8.637], [3.831, 10.454, 5.077], [1.917, 5.953, 7.535], [3.85, 1.557, 8.286], [6.113, 4.17, 6.036], [1.831, 2.172, 12.167], [4.138, 9.973, 9.73], [10.371, 9.308, 12.85], [6.671, 9.489, 9.763], [1.891, 1.73, 5.93], [5.171, 9.845, 7.215], [2.065, 2.634, 10.588], [8.015, 0.734, 6.746], [0.844, 2.901, 6.434], [0.896, 8.123, 13.193], [9.223, 9.119, 5.579], [2.683, 10.059, 7.362], [0.941, 3.118, 8.048], [0.081, 8.888, 9.304], [7.586, 8.355, 9.083], [2.395, 0.167, 5.875], [2.797, 6.284, 11.566], [8.396, 0.868, 11.222], [8.362, 2.306, 6.567], [0.366, 1.424, 12.184], [4.749, 7.971, 5.158], [0.517, 7.113, 5.696], [4.431, 6.442, 5.543], [6.98, 7.002, 9.772], [0.293, 8.938, 7.695], [10.046, 2.576, 10.115], [5.069, 9.499, 5.616], [0.104, 1.58, 18.106], [8.679, 2.164, 19.324], [9.736, 9.085, 19.414], [3.592, 9.086, 22.143], [4.709, 7.338, 22.432], [6.074, 0.335, 23.905], [0.482, 8.671, 17.939], [3.59, 5.592, 22.144], [4.707, 0.337, 22.43], [7.928, 9.037, 18.605], [7.21, 0.833, 19.581], [7.373, 9.08, 23.533], [3.592, 2.089, 22.142], [8.255, 8.178, 15.691], [8.842, 5.584, 22.144], [6.118, 2.081, 21.946], [8.517, 0.331, 23.955], [2.434, 8.509, 13.367], [6.72, 9.341, 16.505], [2.124, 9.085, 23.537], [1.756, 10.251, 17.202], [3.268, 3.839, 23.956], [7.556, 5.619, 12.338], [4.761, 3.948, 20.259], [8.517, 3.829, 23.954], [4.707, 3.84, 22.43], [8.522, 7.333, 23.961], [7.369, 2.08, 23.531], [5.602, 2.152, 19.761], [4.849, 0.344, 20.349], [9.848, 7.446, 20.355], [2.122, 2.087, 23.532], [2.568, 2.753, 14.874], [0.826, 3.838, 23.906], [8.844, 9.08, 22.143], [1.254, 1.806, 19.862], [5.502, 10.498, 15.423], [9.961, 7.332, 22.435], [9.957, 3.832, 22.431], [0.873, 9.076, 21.953], [7.372, 5.582, 23.533], [9.945, 0.457, 20.269], [6.248, 9.413, 19.816], [3.273, 7.34, 23.963], [3.582, 4.228, 18.055], [10.081, 3.288, 20.235], [4.604, 2.981, 14.608], [0.149, 10.392, 15.836], [6.12, 9.079, 21.949], [6.08, 7.333, 23.906], [6.35, 5.437, 19.77], [2.246, 3.356, 19.248], [6.076, 3.836, 23.904], [2.121, 5.588, 23.536], [5.363, 9.482, 18.066], [0.868, 2.081, 21.948], [7.249, 3.487, 19.824], [9.722, 1.687, 16.329], [6.12, 5.583, 21.948], [5.026, 2.572, 17.85], [0.87, 5.581, 21.95], [2.234, 0.307, 19.038], [5.262, 5.425, 18.057], [3.268, 0.339, 23.955], [8.841, 2.08, 22.14], [7.82, 10.083, 13.417], [0.83, 7.332, 23.911], [0.826, 0.337, 23.906], [8.101, 0.475, 15.894], [9.297, 9.442, 14.585], [5.436, 7.428, 19.991], [9.958, 0.332, 22.431], [0.101, 5.399, 19.08], [7.664, 6.052, 16.545], [2.812, 8.728, 16.484], [9.815, 4.713, 13.702], [5.876, 7.53, 16.33], [2.689, 4.066, 16.319], [9.887, 5.75, 16.472], [0.245, 7.657, 14.629], [7.108, 4.296, 15.161], [0.357, 2.746, 15.177], [3.593, 10.075, 14.347], [6.048, 4.055, 13.332], [8.272, 2.647, 17.408], [2.605, 6.111, 17.998], [7.878, 5.943, 18.696], [1.107, 7.044, 16.507], [6.243, 2.176, 15.966], [2.68, 0.966, 15.848], [4.346, 7.502, 17.851]]}, "structure_after_r2SCAN": {"cell_angstrom": [10.5, 10.5, 29.0], "elements": "Si O O Si O O Si O O O O O O O O O O O Si Si O Si O O O O Si Si O O Si O O Si Si O Si O Si Si O O O O Si Si O O O O O O O Si Si O O O Si Si Si O O Si O O O Si O O O Si O Hf Hf O Hf O O O Hf O O Hf O O O O O O Hf Hf Hf O O O O Hf O Hf Hf O O Hf Hf O O Hf O Hf Hf O Hf O Hf O Hf O O O O O Hf O O Hf O O O Hf O O O O O O O O O O O Hf O Hf Ra Gd O Ra O O O O O O Gd Gd O O O Gd Gd O Gd", "tags": "1101100101110010011011110110010001000101000001111001001000110110100010101112221221122122211212112222111212211222211211112211221211212112212211121111111111111111111", "positions_angstrom": [[5.283, 9.557, 10.696], [3.655, 6.882, 9.374], [6.627, 9.704, 5.18], [9.794, 1.108, 10.807], [0.277, 6.737, 12.16], [6.718, 4.893, 7.374], [4.509, 2.993, 8.088], [5.877, 2.93, 8.937], [7.6, 8.615, 7.472], [1.512, 3.563, 13.043], [5.183, 5.583, 11.141], [9.04, 8.273, 9.597], [5.556, 5.339, 5.037], [1.045, 4.351, 5.698], [2.606, 1.292, 13.073], [8.348, 3.036, 8.038], [1.243, 9.675, 5.311], [7.501, 4.581, 10.015], [1.184, 6.405, 10.853], [0.204, 8.68, 6.088], [4.774, 8.166, 11.418], [7.08, 0.79, 12.326], [6.816, 2.23, 13.015], [1.033, 7.762, 9.936], [4.457, 6.346, 7.157], [5.624, 0.228, 11.738], [4.074, 6.779, 10.918], [7.862, 9.688, 6.257], [9.864, 2.401, 6.001], [0.802, 4.988, 10.093], [4.021, 10.445, 8.197], [7.293, 3.114, 5.589], [2.915, 6.08, 5.064], [0.809, 3.366, 9.657], [3.371, 5.82, 8.22], [4.822, 3.277, 6.508], [7.117, 3.914, 8.618], [-0.031, 10.398, 9.902], [1.555, 5.878, 5.954], [6.842, 5.816, 10.842], [3.652, 4.265, 8.637], [3.831, 10.454, 5.077], [1.917, 5.953, 7.535], [3.85, 1.557, 8.286], [6.113, 4.17, 6.036], [1.617, 2.191, 12.157], [4.059, 9.906, 9.696], [10.008, 9.281, 12.733], [6.601, 9.447, 9.77], [1.891, 1.73, 5.93], [5.171, 9.845, 7.215], [1.954, 2.634, 10.596], [8.015, 0.734, 6.746], [0.844, 2.901, 6.434], [0.556, 8.121, 13.093], [9.223, 9.119, 5.579], [2.683, 10.059, 7.362], [0.941, 3.118, 8.048], [0.007, 8.877, 9.296], [7.526, 8.328, 9.076], [2.395, 0.167, 5.875], [2.678, 6.286, 11.55], [8.226, 0.928, 11.145], [8.362, 2.306, 6.567], [0.19, 1.391, 12.134], [4.749, 7.971, 5.158], [0.517, 7.113, 5.696], [4.431, 6.442, 5.543], [6.872, 6.974, 9.701], [0.293, 8.938, 7.695], [9.949, 2.571, 10.055], [5.069, 9.499, 5.616], [-0.461, 1.578, 17.99], [8.073, 2.256, 19.179], [9.229, 9.188, 19.298], [2.923, 9.163, 21.99], [4.041, 7.415, 22.278], [5.406, 0.412, 23.751], [-0.029, 8.753, 17.837], [2.922, 5.668, 21.99], [4.038, 0.414, 22.276], [7.424, 9.14, 18.492], [6.603, 0.922, 19.4], [6.704, 9.157, 23.379], [2.923, 2.166, 21.988], [7.884, 8.212, 15.626], [8.174, 5.661, 21.99], [5.45, 2.158, 21.792], [7.848, 0.408, 23.801], [2.087, 8.524, 13.271], [6.36, 9.375, 16.443], [1.456, 9.162, 23.383], [1.26, 10.342, 17.132], [2.599, 3.915, 23.802], [7.374, 5.733, 12.331], [4.131, 4.013, 20.12], [7.848, 3.906, 23.8], [4.038, 3.916, 22.276], [7.853, 7.409, 23.807], [6.701, 2.157, 23.377], [5.0, 2.213, 19.644], [4.27, 0.397, 20.213], [9.236, 7.564, 20.24], [1.453, 2.164, 23.378], [2.165, 2.814, 14.847], [0.157, 3.914, 23.752], [8.175, 9.157, 21.99], [0.627, 1.9, 19.739], [5.146, 10.548, 15.364], [9.292, 7.409, 22.282], [9.288, 3.909, 22.277], [0.204, 9.152, 21.799], [6.704, 5.658, 23.379], [9.302, 0.552, 20.148], [5.701, 9.506, 19.687], [2.605, 7.416, 23.809], [3.053, 4.319, 17.997], [9.454, 3.349, 20.09], [4.217, 3.062, 14.54], [-0.236, 10.476, 15.689], [5.452, 9.155, 21.795], [5.411, 7.409, 23.752], [5.802, 5.5, 19.643], [1.641, 3.4, 19.081], [5.407, 3.912, 23.75], [1.453, 5.664, 23.382], [4.896, 9.561, 17.928], [0.2, 2.158, 21.794], [6.627, 3.539, 19.69], [9.256, 1.743, 16.208], [5.451, 5.659, 21.794], [4.439, 2.63, 17.761], [0.201, 5.658, 21.796], [1.626, 0.377, 19.0], [4.777, 5.459, 17.935], [2.599, 0.415, 23.801], [8.173, 2.156, 21.986], [7.554, 10.147, 13.332], [0.162, 7.408, 23.758], [0.158, 0.414, 23.752], [7.728, 0.44, 15.838], [8.953, 9.437, 14.512], [4.9, 7.508, 19.841], [9.289, 0.408, 22.277], [-0.353, 5.517, 19.074], [7.213, 6.059, 16.454], [2.322, 8.839, 16.393], [9.507, 4.793, 13.718], [5.453, 7.61, 16.198], [2.301, 4.213, 16.19], [9.423, 5.754, 16.379], [-0.128, 7.658, 14.514], [6.703, 4.315, 15.072], [0.023, 2.765, 15.165], [3.206, 10.072, 14.4], [5.699, 4.054, 13.222], [7.764, 2.715, 17.25], [2.13, 6.161, 17.976], [7.357, 5.993, 18.645], [0.629, 7.05, 16.46], [5.75, 2.23, 15.942], [2.287, 1.055, 15.866], [3.874, 7.567, 17.702]]}, "run_times": ["melt and quench of 2 cells with the learned potential PET-MAD, 64 runs (163 atoms): 2,218 to 5,334 s each on 4 vCPUs (AMD EPYC, Intel Xeon).", "r²SCAN relaxation in VASP, 128 runs (163 atoms): 1,166 to 4,806 s each on 16 vCPUs (AMD EPYC, Intel Xeon).", "HSE06 single point in VASP, 4 runs (163 atoms): 1,309 to 2,585 s each on 16 vCPUs (AMD EPYC, Intel Xeon)."]}